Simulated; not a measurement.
{"formula": "K4Y3NpSe8", "space_group": "R-3m", "property": "electric field gradients and quadrupole couplings", "method": {"name": "r²SCAN+rVV10", "program": "dft", "known_error": "In our tests on 74 crystals, none a known magnet or with a U, 83 quadrupole couplings lay typically 10% from the measured ones, but small ones can be far off, and in four salts with nearly degenerate d orbitals Fe's Mössbauer splittings were mostly 1.6 to 3 times too large."}, "notes": ["The gradients are for atoms at rest. Vzz is the tensor's principal value of largest size. A coupling is the size of eQVzz/h, for the isotope's tabulated quadrupole moment Q (Stone, IAEA, INDC(NDS)-0833, 2021). A site's number counts its element's sites in the structure's order.", "Spin–orbit coupling is left out, which can move the gradients at and beside Np. In our tests it moved some heavy elements' by next to nothing, and Bi's in Bi₂Se₃ by over half.", "The remaining notes are on the crystal's structure and ground state.", "A partly filled 5f shell has several states in r²SCAN, and a calculation can end in one that is up to 0.1 eV per atom above the lowest, with another gap and another ranking of the magnetic orders.", "The ground state's moments on neptunium are the spins alone, without the orbital moments that spin–orbit coupling brings. The real moments on neptunium, and their order, may be quite different, or they may vanish.", "r²SCAN puts the filled 5f levels of neptunium too high and the empty ones too low, so the real gap may be much wider than r²SCAN's.", "With spin–orbit coupling a gap in r²SCAN+rVV10 is usually too narrow, so it needn't be nearer the real one than the gap without.", "r²SCAN+rVV10 can choose the wrong magnetic order, or give one to a crystal that really has none."], "caution": "The crystal's structure or ground state is in some doubt; see the notes after the results.", "values": {"sites": {"K1": {"Vzz_1e21_V_per_m2": -1.5, "asymmetry": 0.05, "Vzz_axis": "along c", "isotope": "39K", "quadrupole_coupling_size_MHz": 2.19, "highest_NQR_line_MHz": 1.09}, "K2": {"Vzz_1e21_V_per_m2": -1.31, "asymmetry": 0.06, "Vzz_axis": "along c", "isotope": "39K", "quadrupole_coupling_size_MHz": 1.9, "highest_NQR_line_MHz": 0.952}, "Y": {"Vzz_1e21_V_per_m2": 1.24, "asymmetry": 0.22}, "Np": {"Vzz_1e21_V_per_m2": null}, "Se1": {"Vzz_1e21_V_per_m2": -0.71, "asymmetry": 0.05}, "Se2": {"Vzz_1e21_V_per_m2": -2.74, "asymmetry": 0.38}}}, "structure": {"cell": {"a": 8.422, "c": 22.664}, "sites": [["K", "3a", 0, 0, 0], ["K", "9e", 0.5, 0, 0], ["Y", "9d", 0.5, 0, 0.5], ["Np", "3b", 0, 0, 0.5], ["Se", "6c", 0, 0, 0.2359], ["Se", "18h", 0.1637, 0.8363, 0.0968]], "relaxed_in": "r²SCAN+rVV10", "starting_structure": "a calculated one from the Alexandria database"}, "ground_state": {"method": "r²SCAN+rVV10", "program": "dft", "energy_above_hull_meV_per_atom": 2, "magnetic_order": "antiferromagnetic"}, "notes_on_the_results": {"notes": ["In 10²¹ V/m², Vzz comes out as +9.66 (asymmetry 0.36) at Np. That isn't given as a value, since the f shell may be partly filled, and this calculation can't be relied on for which of its orbitals are filled.", "The gradients are those of the magnetic state, whose order, uneven filling of the orbitals or slight distortion can give a site a gradient or an asymmetry that the structure's symmetry forbids. Where it makes a site's atoms differ, the largest is given. Vzz runs from −2.74 to −2.13 at Se2. An NQR line leaves out the hyperfine field of that order, which would split it.", "The remaining notes are on the crystal's structure and ground state.", "The ground state's band edges weren't searched for again with spin–orbit coupling, so its gap with that may be too wide."]}, "run_times": {"this_property": ["r²SCAN+rVV10 single point with electric field gradients (32 atoms, 64 k-points, spin-polarised): 3.3 min on 16 vCPUs (AMD EPYC)."]}}